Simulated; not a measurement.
{"formula": "Tl3Pb2NpSe6", "space_group": "C2/m", "property": "magnetic ground state among collinear orders", "method": {"name": "r²SCAN+rVV10", "program": "dft", "known_error": "On compounds of Ce, Yb and the actinides in our tests, it told rightly whether a magnet has a net moment or is an antiferromagnet in 29 of 41, and gave moments to 30 of 43 that have no magnetic order."}, "notes": ["The moments are spins alone, and a site's is that within a sphere whose radius is about 0.4 of its atom's shortest bond.", "A label such as Se1 counts that element's sites, in the structure's order.", "The values with spin–orbit coupling rest on a further run, with no atom moved and the spins started along c. All the others leave it out. A small change in an actinide's spin doesn't show that the coupling matters little.", "A partly filled 5f shell has several states in r²SCAN, and a calculation can end in one that is up to 0.1 eV per atom above the lowest, with another gap and another ranking of the magnetic orders.", "The moments on neptunium are the spins alone, without the orbital moment, which opposes the spin and is usually as large or larger. The real moments on neptunium, and their order, may be quite different, or they may vanish.", "r²SCAN puts the filled 5f levels of neptunium too high and the empty ones too low, so the real gap may be much wider than r²SCAN's."], "caution": "Some of these results are doubtful; see the notes after them.", "values": {"magnetic_order": "antiferromagnetic", "kind_of_order_is_decided_in_this_method": true, "net_moment_μB_per_formula_unit": 0.0, "site_moments_μB": {"Np": [2.77, -2.77], "Se1": [0.07, -0.07], "Se2": [0.11, -0.11]}, "with_spin_orbit": {"sizes_of_spin_moments_μB": {"Np": 2.53}}, "without_it_on_the_same_k_points": {"sizes_of_spin_moments_μB": {"Np": 2.77}}, "list_of_orders_from_another_structure_or_filling": [{"order": "the ground state's order (spins opposed in half of the Np–Np pairs at 7.44 Å and none at 7.82 Å)", "energy_meV_per_magnetic_atom": -35}, {"order": "spins opposed in none of the Np–Np pairs at 7.44 Å and all at 7.82 Å", "energy_meV_per_magnetic_atom": -27}, {"order": "spins opposed in all of the Np–Np pairs at 7.44 Å and all at 7.82 Å", "energy_meV_per_magnetic_atom": -20}, {"order": "spins opposed in all of the Np–Np pairs at 7.44 Å and none at 7.82 Å", "energy_meV_per_magnetic_atom": -19.0}, {"order": "parallel spins", "energy_meV_per_magnetic_atom": 0}]}, "structure": {"cell": {"a": 7.51, "b": 12.854, "c": 7.798, "beta": 108.42}, "sites": [["Tl", "2a", 0, 0, 0], ["Tl", "4g", 0, 0.3269, 0], ["Pb", "4h", 0, 0.1638, 0.5], ["Np", "2d", 0, 0.5, 0.5], ["Se", "4i", 0.2714, 0, 0.7259], ["Se", "8j", 0.2221, 0.3472, 0.7118]], "relaxed_in": "r²SCAN+rVV10", "starting_structure": "a calculated one from the Alexandria database"}, "ground_state": {"method": "r²SCAN+rVV10", "program": "dft", "energy_above_hull_meV_per_atom": 21}, "notes_on_the_results": {"notes": ["By their coarse meshes of k-points, the list's energies can be several meV off.", "Spins are opposed in half of the Np–Np pairs at 7.44 Å and in all at 7.51 Å. The spins form alternating (110) layers, 6.2 Å apart. With its spins parallel, the net moment is 2.37 μB per formula unit, which counts the spin outside the spheres too.", "This is the lowest state found from seven collinear starts. The list's distances and energies, per Np, are from rougher runs with fewer k-points, on the structure to which parallel spins first relaxed. With the two compared states relaxed and with the full k-points, this state lies 8.4 meV per Np below parallel spins. The list leaves out further states, from −11.9 up.", "Parallel spins gain 33 meV per Np in another structure, to which an opposed order led, and the comparison allows for that. Much of that gain may come from another filling of the f orbitals, and not from the atoms' moves.", "In its magnetic order, a distortion shifts atoms by up to 0.02 Å, which is averaged out in the structure that is given.", "The list is from before parallel spins gained 33 meV per Np, so its differences hold much of that gain, and aren't couplings of the spins.", "The ground state's band edges weren't searched for again with spin–orbit coupling, so its gap with that may be too wide."]}}